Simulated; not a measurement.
{"series": "RhCp(CO)2* → RhCp(CO)* + CO* (Cp is cyclopentadienyl, C5H5) on Rh(111)", "what_changes": "the layer that covers the face", "about": "These values are gathered from the members' own records, and the series may have further members that aren't given here. A pair of members is compared in the methods that have both. The methods disagree on it if two put it in opposite orders, each by more than any stated margin, and it's otherwise too close to tell if one is within that margin. Signs are counted likewise. A percentage is null where the mean size is within the margin. Agreement between methods doesn't show that they're right.", "quantities": [{"quantity": "the top above the free molecule, in eV", "methods_and_checks": ["Plane-wave PAW DFT. rev-vdW-DF2 made the structures and vibrations, from starts that learned potentials proposed, and r²SCAN+rVV10, optB88-vdW and RPBE are single points on those structures. optB88-vdW is close kin to rev-vdW-DF2, so their agreement shows little. RPBE has no dispersion, so it binds large fragments too weakly, to the slab and to each other. A star marks what is adsorbed. Energies are electronic, with no zero-point energy unless they say so. PET-MAD ran with D3 dispersion. A covered cell keeps its whole layer, and no barrier to getting through that is counted. Against 15 barriers of small molecules on Ru, Rh, Ir and NiAl, derived from measurements (three are those of functionals that match molecular beams, one of them RPBE), the mean absolute error was 0.41 eV (46% of the mean size) in rev-vdW-DF2, 0.50 (55%) in r²SCAN+rVV10, 0.35 (39%) in optB88-vdW and 0.16 (18%) in RPBE. On average rev-vdW-DF2 put the 7 from the gas 0.56 eV (77%) too low, the 5 splittings on the surface 0.29 eV (31%) too low and the 3 recombinations 0.28 eV (22%) too high. In rev-vdW-DF2, 29 differences between them of over 0.2 eV (0.87 on average) were 58% off, and 86% had the right sign. So rev-vdW-DF2 missed our pass mark (0.2 eV and 25%, with differences under 50% off and 85% right in sign). RPBE met it. Trends between faces are barely tested. No measured case had a halogen, a precursor or a large ligand, or was on Mo or a silicide. That check is of clean faces. Among spectators only two values were checked, water's binding among O on Ru and CO's barrier to burning among O on Rh (with 0.44 of a layer, against the measured 0.5), and the mean absolute error was 0.18 eV (20% of the mean size) in rev-vdW-DF2, 0.33 (37%) in r²SCAN+rVV10, 0.18 (21%) in optB88-vdW and 0.27 (30%) in RPBE. These are too few for a pass."], "members": [{"member": "none", "rev-vdW-DF2": -3.12, "r²SCAN+rVV10": -3.6, "optB88-vdW": -3.13, "RPBE": -1.39}, {"member": "(Cp)*, 2 in the cell, or 1.3 a nm² (Cp is cyclopentadienyl, C5H5)", "note": "Its own record lists doubts.", "rev-vdW-DF2": -3.12, "r²SCAN+rVV10": -3.6, "optB88-vdW": -3.16, "RPBE": -1.24}, {"member": "(Cp)*, 3 in the cell, or 1.9 a nm² (Cp is cyclopentadienyl, C5H5)", "note": "Its own record lists doubts.", "rev-vdW-DF2": -3.07, "r²SCAN+rVV10": -3.58, "optB88-vdW": -3.13, "RPBE": -0.86}, {"member": "NH*, 6 in the cell, or 3.8 a nm²", "note": "Its own record lists doubts.", "rev-vdW-DF2": -2.6, "r²SCAN+rVV10": -3.07, "optB88-vdW": -2.62, "RPBE": -0.71}, {"member": "H*, 8 in the cell, or 5.1 a nm²", "note": "Its own record lists doubts.", "rev-vdW-DF2": -3.05, "r²SCAN+rVV10": -3.52, "optB88-vdW": -3.05, "RPBE": -1.25}, {"member": "O*, 8 in the cell, or 5.1 a nm²", "note": "Its own record lists doubts.", "rev-vdW-DF2": -2.66, "r²SCAN+rVV10": -3.17, "optB88-vdW": -2.71, "RPBE": -0.73}, {"member": "CO*, 9 in the cell, or 5.7 a nm²", "rev-vdW-DF2": -3.37, "r²SCAN+rVV10": -3.92, "optB88-vdW": -3.45, "RPBE": -1.11}, {"member": "NH*, 9 in the cell, or 5.7 a nm²", "note": "Its own record lists doubts.", "rev-vdW-DF2": -2.16, "r²SCAN+rVV10": -2.66, "optB88-vdW": -2.19, "RPBE": -0.19}, {"member": "CO*, 12 in the cell, or 7.6 a nm²", "note": "Its own record lists doubts.", "rev-vdW-DF2": -2.77, "r²SCAN+rVV10": -3.4, "optB88-vdW": -2.87, "RPBE": -0.03}, {"member": "O*, 16 in the cell, or 10.2 a nm²", "note": "Its own record lists doubts.", "rev-vdW-DF2": -2.01, "r²SCAN+rVV10": -2.76, "optB88-vdW": -2.05, "RPBE": 0.39}, {"member": "H*, 20 in the cell, or 12.7 a nm²", "note": "Its own record lists doubts.", "rev-vdW-DF2": -2.47, "r²SCAN+rVV10": -2.93, "optB88-vdW": -2.45, "RPBE": -0.52}], "agreement": {"margin": 0.05, "all methods but RPBE": {"on_each_member's_sign": {"agree": 11, "disagree": 0}, "on_each_pair's_order": {"agree": 50, "disagree": 1, "too_close_to_tell": 4}}, "all methods": {"on_each_member's_sign": {"agree": 9, "disagree": 1, "too_close_to_tell": 1}, "on_each_pair's_order": {"agree": 41, "disagree": 9, "too_close_to_tell": 5}}, "r²SCAN+rVV10 against rev-vdW-DF2": {"on_each_member's_sign": {"agree": 11, "disagree": 0}, "on_each_pair's_order": {"agree": 50, "disagree": 1, "too_close_to_tell": 4}, "mean_difference": -0.528, "mean_absolute_difference_as_percent_of_the_mean_size": 19.1, "mean_absolute_difference_in_changes_between_members_as_percent_of_their_mean_size": 17.4}, "optB88-vdW against rev-vdW-DF2": {"on_each_member's_sign": {"agree": 11, "disagree": 0}, "on_each_pair's_order": {"agree": 51, "disagree": 0, "too_close_to_tell": 4}, "mean_difference": -0.0373, "mean_absolute_difference_as_percent_of_the_mean_size": 1.5, "mean_absolute_difference_in_changes_between_members_as_percent_of_their_mean_size": 8.2}, "RPBE against rev-vdW-DF2": {"on_each_member's_sign": {"agree": 9, "disagree": 1, "too_close_to_tell": 1}, "on_each_pair's_order": {"agree": 42, "disagree": 7, "too_close_to_tell": 6}, "mean_difference": 2.07, "mean_absolute_difference_as_percent_of_the_mean_size": 74.9, "mean_absolute_difference_in_changes_between_members_as_percent_of_their_mean_size": 66.6}}}]}